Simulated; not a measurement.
{"formula": "GdVO4", "space_group": "I4_1/amd", "property": "the elastic constants, and the bulk, shear and Young's moduli", "method": {"name": "small strains, starting from the crystal as relaxed in PBEsol", "program": "our DFT code", "run_in": "PBEsol", "as_run": ["Our DFT code strained the relaxed crystal, in PBEsol."], "in_general": "The cell is strained slightly along each independent direction, its atoms are relaxed, and the elastic constants are read from the stresses, in the ground state's own method and magnetic order. The moduli are Hill's means for a dense polycrystal at 0 K. They say how a perfect crystal gives at first, and nothing of when it yields or breaks. Our DFT code, VASP or ABINIT gives the forces and stresses, and our own scripts fit the constants to them. Outside our DFT code they also relax the atoms, and they correct VASP's stress for its cutoff."}, "notes": ["Our DFT code strained the relaxed crystal, in PBEsol."], "caution": "Some of these results are doubtful; see the notes after them.", "structure": {"origin_choice": 2, "cell": {"a": 7.187, "c": 6.293}, "sites": [["Gd", "4a", 0, 0.75, 0.125], ["V", "4b", 0, 0.25, 0.375], ["O", "16h", 0, 0.067, 0.2019]], "relaxed_in": "PBEsol", "starting_structure": "a measured one from the Crystallography Open Database"}, "values": {"bulk_modulus_in_GPa": 132, "shear_modulus_in_GPa": 47, "Young's_modulus_in_GPa": 125}, "notes_on_the_results": {"notes": ["Elastic constants in GPa (atoms relaxed under strains of about 1%, x along a and y in the plane of a and b): C₁₁ = 234, C₁₂ = 46.6, C₁₃ = 84.2, C₃₃ = 308, C₄₄ = 42.7, C₆₆ = 14.2.", "A polycrystal, by Hill's mean: bulk modulus 132 GPa, shear modulus 46.7 GPa, Young's modulus 125 GPa, Poisson's ratio 0.34. The crystal is so anisotropic that the mean is only a rough guide, since Reuss's and Voigt's bounds put the shear modulus between 36.0 and 57.4 GPa."]}, "run_times": {"this_calculation": ["Our DFT code, PBEsol relaxation in a fixed cell for the elastic constants, 4 runs (12 atoms, 5×5×5 k-mesh, spin-polarised): from 12 s (4 steps) to 19 s (5 steps) on 16 vCPUs (AMD EPYC), summing to 65 s.", "Our DFT code, PBEsol relaxation in a fixed cell for the elastic constants (12 atoms, 5×5×5 k-mesh, spin-polarised, 2 steps): 13 s on 4 vCPUs (AMD EPYC).", "Together these used 18 vCPU-minutes."]}}